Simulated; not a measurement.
{"material": "amorphous Ta₇₀La₃₀ oxide", "nominal_atomic_percent": {"La": 9.38, "O": 68.75, "Ta": 21.88}, "how_its_cells_were_made": "The learned potential PET-MAD-S 1.6 cooled 6 melts of about 99 atoms (starting temperature 4200 to 4500 K) at 92 to 99 K/ps, with its pressure corrected to DFT's, to 45% of their starting temperature, and then to 300 K in a few ps. VASP, in r²SCAN+rVV10 without spin, then relaxed each glass's atoms and volume at 0 K. Springs kept the hot anions from pairing. So fast a quench leaves more disorder than a real glass has, and the composition may really crystallise or unmix.", "cell": "Number 6 of 6. One cell's values scatter about the glass's.", "atoms_in_the_cell": {"La": 9, "O": 66, "Ta": 21}, "structure": {"method": "A learned potential's quench, last relaxed in r²SCAN+rVV10 by our DFT code.", "cubic_cell_side_angstrom": 10.938, "positions_angstrom": {"La": [[8.48, 10.81, 2.6], [3.09, 6.87, 2.94], [2.36, 1.73, 7.39], [4.11, 5.5, 6.2], [9.67, 3.89, 4.32], [9.17, 7.41, 3.13], [4.64, 0.36, 2.84], [3.08, 9.45, 9.84], [7.91, 2.7, 0.58]], "O": [[4.91, 5.89, 1.41], [10.1, 5.28, 2.14], [4.87, 9.09, 0.43], [7.19, 9.19, 1.14], [9.9, 8.96, 5.25], [0.48, 0.49, 6.8], [2.8, 9.6, 3.33], [6.28, 1.41, 9.8], [6.74, 0.94, 3.98], [1.0, 3.43, 8.54], [2.86, 4.43, 3.01], [10.15, 9.17, 2.01], [2.55, 1.64, 2.27], [3.77, 5.79, 9.91], [5.29, 8.01, 2.97], [9.49, 4.07, 10.46], [6.48, 4.06, 10.15], [7.93, 0.16, 7.14], [7.55, 6.56, 1.79], [4.12, 7.96, 5.42], [6.65, 8.64, 6.67], [3.1, 3.21, 9.68], [4.36, 3.12, 1.06], [6.34, 7.05, 10.25], [0.99, 2.42, 0.45], [1.61, 7.68, 9.44], [6.12, 6.32, 7.78], [5.01, 5.4, 4.04], [1.93, 0.72, 9.61], [5.86, 1.73, 6.86], [10.16, 1.81, 9.05], [0.79, 2.7, 3.7], [2.09, 8.27, 1.07], [9.57, 2.31, 2.5], [2.94, 0.8, 5.01], [7.25, 6.74, 5.17], [1.15, 10.85, 0.97], [5.6, 9.86, 8.95], [1.43, 9.22, 5.54], [10.75, 9.73, 9.4], [0.35, 0.07, 3.46], [0.78, 7.75, 3.43], [9.98, 7.18, 10.8], [7.72, 3.19, 5.35], [10.34, 3.45, 6.54], [8.11, 2.99, 8.21], [4.13, 0.51, 0.14], [0.02, 5.57, 9.06], [6.6, 0.75, 1.33], [5.08, 4.1, 8.04], [1.42, 5.26, 0.28], [5.15, 10.14, 4.91], [10.08, 6.18, 4.98], [8.6, 8.14, 8.21], [8.8, 5.41, 7.6], [3.25, 10.26, 7.34], [4.62, 2.62, 3.64], [2.44, 5.67, 7.71], [7.5, 9.12, 3.9], [2.83, 3.45, 5.78], [9.21, 0.8, 4.98], [6.92, 3.82, 2.34], [0.09, 7.51, 7.24], [9.84, 0.8, 0.7], [2.05, 6.28, 5.14], [7.91, 10.27, 9.91]], "Ta": [[1.14, 9.33, 2.22], [0.39, 1.59, 2.08], [7.35, 9.72, 8.17], [7.39, 1.43, 5.6], [6.03, 8.38, 4.75], [0.04, 0.56, 10.1], [7.76, 6.8, 7.02], [5.52, 5.52, 9.51], [6.33, 2.68, 8.44], [5.16, 4.25, 2.54], [10.01, 3.79, 8.27], [0.58, 7.34, 5.41], [6.14, 7.51, 1.21], [10.49, 5.43, 0.35], [3.03, 2.07, 0.26], [3.27, 9.87, 5.52], [10.74, 10.61, 5.32], [2.01, 4.93, 9.3], [10.78, 7.79, 9.09], [6.19, 10.46, 10.84], [2.72, 2.88, 4.0]]}}, "density": {"method": "The volume that VASP's r²SCAN+rVV10 gave after the learned potential's quench.", "known_error": "It was 4% from the measured density (root mean square) in 45 oxide glasses and dense films.", "g_per_cm3": 7.75}, "thermal_conductivity": {"method": "Calculated by the harmonic theory of Allen and Feldman, in r²SCAN+rVV10 without spin, by our plane-wave PAW DFT code. That relaxed the cell's atoms again at its volume, to 0.003 eV/Å, and found its force constants by perturbation theory, at 500 eV and Γ. They were interpolated to 4×4×4 wavevectors, with the long-ranged forces of the Born charges. A mode's diffusivity sums its couplings to the others by the heat flux, and we gave that sum's delta function a Gaussian's standard deviation of 1.1 meV, which is four spacings of the lower half of the modes. The modes have Bose–Einstein statistics, and the structure is frozen at every temperature. Anharmonicity, the long free paths of sound waves, any electrons' heat and a film's interfaces are left out.", "known_error": "It usually reads low, and it failed its check on films. For about 55 bulk oxide glasses at room temperature, it gave a median 0.8 of the measured value, and 0.65 to 1.1 for eight in ten. About a quarter of those were measured as diffusivities, which we multiplied by our own heat capacities. For 19 oxide and nitride films the median was 0.8 too, but that range was 0.5 to 1.6, and it predicted the changes between one laboratory's films no better than assuming none. In–Zn and In–Ga–Zn oxides read 0.45 to 0.75, and no oxide of Hf or Zr could be checked. Other temperatures are nearly unchecked, and the cold values can be much lower still, as Si₃N₄'s was at 100 K.", "at_300_k_w_per_m_k": 0.696, "along_x_y_and_z_at_300_k_w_per_m_k": [0.665, 0.729, 0.692], "by_temperature_w_per_m_k": {"100 K": 0.37, "150 K": 0.495, "200 K": 0.584, "250 K": 0.649, "300 K": 0.696, "400 K": 0.756, "500 K": 0.79, "600 K": 0.811}}, "dielectric_response": {"method": "Perturbation theory in r²SCAN+rVV10 by our DFT code, on a shifted 2×2×2 mesh, with the ions' part from the harmonic modes at Γ. One soft mode can dominate that part in a cell.", "known_error": "These weren't themselves checked against measurements. In 356 oxide cells both constants were a median 2% above those of a method in VASP, whose static constant erred by about 25% against measured oxides. That one was 1.6 to 1.8 times too high for five of nine films with much La or Zr, and only 0.4 to 0.6 of the four highest measured constants, those of Nb₂O₅, SrTa₂O₆, LaLuO₃ and a bismuth borate.", "electronic_dielectric_constant": 4.35, "static_dielectric_constant": 20.0, "mean_born_charges_e": {"La": 4.53, "O": -2.43, "Ta": 5.69}}, "run_times": ["r²SCAN+rVV10 relaxation, perturbation theory with a field and Allen–Feldman sums in our DFT code (96 atoms): 540 s on 16 vCPUs (AMD EPYC)."]}